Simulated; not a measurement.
{"formula": "CaLa2Al2", "space_group": "Cmmm", "property": "electric field gradients and quadrupole couplings", "method": {"name": "r²SCAN", "program": "dft", "known_error": "In our tests on 74 crystals, none a known magnet or with a U, 83 quadrupole couplings lay typically 10% from the measured ones, but small ones can be far off, and in four salts with nearly degenerate d orbitals Fe's Mössbauer splittings were mostly 1.6 to 3 times too large."}, "notes": ["The gradients are for atoms at rest. Vzz is the tensor's principal value of largest size. A coupling is the size of eQVzz/h, for the isotope's tabulated quadrupole moment Q (Stone, IAEA, INDC(NDS)-0833, 2021).", "The gradients are those of the magnetic state, whose order, uneven filling of the orbitals or slight distortion can give a site a gradient or an asymmetry that the structure's symmetry forbids. Where it makes a site's atoms differ, the largest is given. An NQR line leaves out the hyperfine field of that order, which would split it.", "The remaining notes are on the crystal's structure and ground state.", "r²SCAN can give a metal moments that are too large, or that the real one lacks, and can choose the wrong order."], "caution": "Some of these results are doubtful; see the notes after them.", "structure": {"cell": {"a": 4.35, "b": 16.235, "c": 4.615}, "sites": [["Ca", "2a", 0, 0, 0], ["La", "4j", 0, 0.3529, 0.5], ["Al", "4i", 0, 0.2037, 0]], "relaxed_in": "r²SCAN", "starting_structure": "a calculated one from the Alexandria database"}, "values": {"sites": {"Ca": {"Vzz_1e21_V_per_m2": -3.22, "asymmetry": 0.03, "isotope": "43Ca", "quadrupole_coupling_size_MHz": 3.18, "highest_NQR_line_MHz": 0.681}, "La": {"Vzz_1e21_V_per_m2": 6.57, "asymmetry": 0.12, "isotope": "139La", "quadrupole_coupling_size_MHz": 32.7, "highest_NQR_line_MHz": 7.0}, "Al": {"Vzz_1e21_V_per_m2": -0.17, "asymmetry": 0.5, "Vzz_axis": "along c", "isotope": "27Al", "quadrupole_coupling_size_MHz": 0.603, "highest_NQR_line_MHz": 0.173}}}, "ground_state": {"method": "r²SCAN", "program": "dft", "energy_above_hull_meV_per_atom": 66, "magnetic_order": "ferromagnetic", "kind_of_order_is_decided_in_this_method": false}, "notes_on_the_results": {"notes": ["By Löwdin's projections, Al's p orbital along the axis of Vzz holds 0.82 electrons, and the two across it 0.81 each on average. These counts move charge from anions to cations, so they compare only between sites with like neighbours, and to about 0.03 electron. In our tests an imbalance of under 0.2 electron followed the gradient poorly.", "At Ca and La, a coarser mesh of k-points may change the gradient by up to a quarter, or by 0.04 × 10²¹ V/m² where it is small."]}, "run_times": {"this_property": ["r²SCAN single point with electric field gradients, 2 runs (5 atoms, spin-polarised): 30 s (1,188 k-points) and 48 s (2,520 k-points) on 16 vCPUs (AMD EPYC).", "r²SCAN single point (5 atoms, 540 k-points, spin-polarised): 2.2 min on 4 vCPUs (Intel Xeon).", "Together these used 30 vCPU-minutes."]}}